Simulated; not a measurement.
{"formula": "ScCoPdIn", "space_group": "F-43m", "property": "orbital make-up of the electronic states", "method": {"name": "r²SCAN, with Löwdin's projections of the states", "program": "our DFT code", "known_error": "In our tests on 61 crystals, our DFT code and VASP agreed within 0.05 eV on a centre and 1 point on a share nine times in ten, but another choice of orbitals often changes a share by 10 to 60% of itself, and typically moves a centre by 0.1 eV, or by 0.3 for an early metal's d and 0.7 for a metal's p."}, "notes": ["Our DFT code projects the states on free atoms' orbitals, made orthogonal by Löwdin's method, and our own script averages over energy, so counts and shares are approximate.", "A shell's centre is the mean energy of the middle 80% of its filled states, over all its element's atoms, and its marks are the means around their 10% and 90% points. Its count includes its share of the bonds, so a formally empty shell has one too.", "Energies are from the Fermi level, and states are counted down to −12 eV, or −17 for Sc 3d, In 5s and In 5p. A shell may have gaps between its marks, so its centre is a mean and needn't be a level. Weight in a distant band can pull a mark far out, and the centre too.", "Densities of states are of both spins, and are converged to about 5%, except beside narrow peaks and in dips. Those at the Fermi level are averaged over about 0.1 eV, so beside a steep edge they take in its tail.", "The rest of the states lies in shells that aren't named, such as most elements' outer s, or in no orbital, as between the atoms. Most metals' empty p shells aren't projected on, so their neighbours' counts and shares take in part of that weight.", "The d shell of Sc is wide enough to take in part of the neighbours' states, so its weight in the filled states and at the Fermi level can be too high.", "These states are calculated without spin–orbit coupling, which would split In 5p.", "The remaining notes are on the crystal's structure and ground state.", "r²SCAN puts the magnetic metals Cr, Fe and Co too low in energy beside many of their compounds, so one that has been made can seem unstable, most of all where that element is among its competing phases.", "r²SCAN can give a metal moments that are too large, or that the real one lacks, and can choose the wrong order."], "values": {"filled_shells": {"Sc 3d": {"electrons_per_atom": 1.9, "centre_eV": -2.17, "lower_mark_eV": -5.2, "upper_mark_eV": -0.4}, "Co 3d": {"electrons_per_atom": 7.8, "centre_eV": -2.06, "lower_mark_eV": -3.6, "upper_mark_eV": -1.0}, "Pd 4d": {"electrons_per_atom": 9.3, "centre_eV": -3.56, "lower_mark_eV": -4.6, "upper_mark_eV": -2.2}, "In 5s": {"electrons_per_atom": 1.2, "centre_eV": -6.37, "lower_mark_eV": -7.9, "upper_mark_eV": -2.0}, "In 5p": {"electrons_per_atom": 2.7, "centre_eV": -2.87, "lower_mark_eV": -5.2, "upper_mark_eV": -0.6}}, "states_at_the_fermi_level_per_eV_per_atom": 0.33, "mean_states_per_eV_per_atom_in_ranges_from_the_fermi_level": {"−1.5 to 0 eV": 0.87, "−0.3 to 0 eV": 0.32, "0 to 0.3 eV": 0.36, "0 to 1.5 eV": 0.49}, "shares_at_the_fermi_level_percent": {"Sc 3d": 38, "In 5p": 21, "Co 3d": 17, "Pd 4d": 10, "In 5s": 2, "the rest": 12}, "states_at_the_fermi_level_per_eV_per_atom_of_its_element": {"Sc 3d": 0.5, "Co 3d": 0.22, "Pd 4d": 0.13, "In 5s": 0.025, "In 5p": 0.28}}, "structure": {"cell": {"a": 6.421}, "sites": [["Sc", "4a", 0, 0, 0], ["Co", "4c", 0.25, 0.25, 0.25], ["Pd", "4d", 0.75, 0.75, 0.75], ["In", "4b", 0.5, 0.5, 0.5]], "relaxed_in": "r²SCAN", "starting_structure": "a calculated one from the Open Quantum Materials Database"}, "ground_state": {"method": "r²SCAN", "program": "our DFT code", "energy_above_hull_meV_per_atom": 42, "magnetic_order": "antiferromagnetic"}, "notes_on_the_results": {"notes": ["Within 1.5 eV of the Fermi level the density of states, per eV and atom and averaged over about 0.1 eV, is highest (1.80) at −1.40 eV. It stays above half of that from −1.63 to −0.63 eV, which reaches beyond those 1.5 eV. Within 1.5 eV of the Fermi level it is lowest (0.32) at −0.20 eV."]}, "run_times": {"this_property": ["Our DFT code, r²SCAN single point with density of states (8 atoms, 384 k-points, 2,250-point k-mesh for the density of states, spin-polarised): 24 s on 16 vCPUs (AMD EPYC)."]}}